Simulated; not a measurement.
{"formula": "Bi2MnInO6", "space_group": "P1", "property": "effective masses", "method": {"name": "r²SCAN+U without spin–orbit coupling or phonons, as the bare bands' conductivity masses, averaged over each edge's carriers at 300 K", "program": "The DFT code and BoltzTraP2 26.3.1", "known_error": "We have no test on magnets, whose masses depend strongly on the functional and the U."}, "notes": ["A carrier's mass is the harmonic mean over directions.", "The distance to the next band is the least at one k-point, among the states within 0.1 eV of the edge.", "A density-of-states mass is that of one band with both spins which would hold as many carriers.", "The moments are held in their order, which a real crystal may have lost at 300 K. Another order, even of nearly the same energy, can halve or double a heavy mass.", "These masses can depend strongly on the U, and with the same U two codes differed by a quarter in one of our tests. Real carriers in such a crystal may hop as small polarons, which are left out.", "Coordinates of k are in the reciprocal axes of the conventional cell.", "The remaining notes are on the crystal's structure and ground state.", "In our tests on oxides, the gap in r²SCAN with a U missed measured ones by 0.5 eV on average, and was about as often too wide as too narrow.", "r²SCAN+U can choose the wrong magnetic order, or give one to a crystal that really has none."], "caution": "Some of these results are doubtful; see the notes after them.", "structure": {"cell": {"a": 5.511, "b": 5.68, "c": 5.847, "alpha": 118.57, "beta": 117.42, "gamma": 90.43}, "sites": [["Bi", "1a", 0, 0, 0], ["Bi", "1a", 0.4708, 0.4914, 0.9851], ["Mn", "1a", 0.708, 0.1394, 0.4136], ["In", "1a", 0.2056, 0.6583, 0.4309], ["O", "1a", 0.0424, 0.361, 0.9228], ["O", "1a", 0.3578, 0.8287, 0.894], ["O", "1a", 0.406, 0.3108, 0.4162], ["O", "1a", 0.5376, 0.8396, 0.4228], ["O", "1a", 0.8498, 0.3439, 0.2939], ["O", "1a", 0.9286, 0.8873, 0.3075]], "relaxed_in": "r²SCAN+U (U = 1.7 eV on Mn)", "starting_structure": "a calculated one from the Alexandria database"}, "values": {"electron_mass_mₑ": 1.4, "electron_masses_by_direction_mₑ": {"at 13° from [110]": 0.96, "at 12° from [1−10]": 1.2, "at 6° from the normal to the ab plane": 5.0}, "electron_density_of_states_mass_mₑ": 1.6, "effective_density_of_conduction_states_at_300_K_per_cm3": 5e+19, "conduction_bottom_at": "near k = (0.5, −0.46, 0.21)", "distance_to_the_next_conduction_band_of_its_spin_eV": 1.7, "distance_to_the_conduction_bottom_of_the_other_spin_eV": 1.18, "hole_mass_mₑ": 1.9, "hole_masses_by_direction_mₑ": {"at 6° from the normal to the ab plane": 0.88, "at 7° from a": 4.0, "at 2° from b": 5.1}, "hole_density_of_states_mass_mₑ": 1.5, "effective_density_of_valence_states_at_300_K_per_cm3": 4.7e+19, "valence_top_at": "Γ", "distance_to_the_next_valence_band_of_its_spin_eV": 0.62, "distance_to_the_valence_top_of_the_other_spin_eV": 0.62}, "ground_state": {"method": "r²SCAN+U", "program": "dft", "energy_above_hull_meV_per_atom": 49, "magnetic_order": "ferromagnetic"}, "notes_on_the_results": {"notes": ["HSE06 puts the conduction bottom at zone-boundary point k = (0.5, −0.5, 0), so the electrons' masses may differ from these.", "The gap of these bands, 1.24 eV, is well under HSE06's, 2.51, but HSE06 can overstate the gaps of such compounds, so either may be the nearer.", "The remaining notes are on the crystal's structure and ground state.", "The gap depends on the magnetic order: on the k-points of the final runs in r²SCAN+U, an order with opposed spins at +2.1 meV per Mn has a gap about 0.3 eV wider than the given order's."]}, "run_times": {"this_property": ["r²SCAN+U single point with band energies, 6 runs (10 atoms, 336 k-points, spin-polarised): from 22 s (bands at 1 k-point) to 41 s (bands at 320 k-points) on 16 vCPUs (AMD EPYC), summing to 3.5 min.", "BoltzTraP2, band interpolation and Boltzmann transport (10 atoms, 3 bands, 716 irreducible k-points): 16 s on 4 vCPUs (AMD EPYC).", "Together these used 56 vCPU-minutes."]}}